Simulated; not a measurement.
{"series": "Co adatoms on faces of Ru", "what_changes": "the face", "about": "These values are gathered from the members' own records, and the series may have further members that aren't given here. A pair of members is compared in the methods that have both. The methods disagree on it if two put it in opposite orders, each by more than any stated margin, and it's otherwise too close to tell if one is within that margin. Signs are counted likewise. A percentage is null where the mean size is within the margin. Agreement between methods doesn't show that they're right.", "quantities": [{"quantity": "barrier for hopping, in the easiest direction, in eV", "methods_and_checks": ["Plane-wave PAW in the DFT code. Sites and paths were searched on a learned potential that was corrected to each member's first method, and were converged in every semilocal one, while any hybrid's values are single points. A barrier for hopping is the highest saddle on the lowest route that was found from the adatom's lowest site to a copy of it, less that site's energy. On flat faces, mostly of metals, r²SCAN+rVV10's barriers have a median error of 26% against 87 measurements, which misses our mark of 20%."], "members": [{"member": "Ru(0001)", "r²SCAN+rVV10": 0.19, "PBEsol": 0.319, "RPBE": 0.25}, {"member": "Ru(10-10)", "note": "Its own record lists a doubt.", "PBEsol": 0.412, "RPBE": 0.368}], "agreement": {"margin": 0.02, "all methods": {"on_each_member's_sign": {"agree": 2, "disagree": 0}, "on_each_pair's_order": {"agree": 1, "disagree": 0}}, "RPBE against PBEsol": {"on_each_member's_sign": {"agree": 2, "disagree": 0}, "on_each_pair's_order": {"agree": 1, "disagree": 0}, "mean_difference": -0.0565, "mean_absolute_difference_as_percent_of_the_mean_size": 15.5, "mean_absolute_difference_in_changes_between_members_as_percent_of_their_mean_size": 26.9}}}, {"quantity": "adsorption energy, in eV", "methods_and_checks": ["Plane-wave PAW in the DFT code. Sites and paths were searched on a learned potential that was corrected to each member's first method, and were converged in every semilocal one, while any hybrid's values are single points. An adsorption energy is from the clean slab and the free atom, and is negative where the atom binds. Against 26 measured adsorption energies of metal atoms, nearly all on metals, r²SCAN+rVV10's median error is 26% (0.53 eV; always guessing the measured median gives 15%), and it binds too strongly in 21. That misses our mark of 10%."], "members": [{"member": "Ru(0001)", "r²SCAN+rVV10": -4.026, "PBEsol": -4.791, "RPBE": -3.54}, {"member": "Ru(10-10)", "note": "Its own record lists a doubt.", "PBEsol": -5.21, "r²SCAN+rVV10": -4.466, "RPBE": -3.886}], "agreement": {"margin": 0.02, "all methods": {"on_each_member's_sign": {"agree": 2, "disagree": 0}, "on_each_pair's_order": {"agree": 1, "disagree": 0}}, "PBEsol against r²SCAN+rVV10": {"on_each_member's_sign": {"agree": 2, "disagree": 0}, "on_each_pair's_order": {"agree": 1, "disagree": 0}, "mean_difference": -0.755, "mean_absolute_difference_as_percent_of_the_mean_size": 17.8, "mean_absolute_difference_in_changes_between_members_as_percent_of_their_mean_size": 4.8}, "RPBE against r²SCAN+rVV10": {"on_each_member's_sign": {"agree": 2, "disagree": 0}, "on_each_pair's_order": {"agree": 1, "disagree": 0}, "mean_difference": 0.533, "mean_absolute_difference_as_percent_of_the_mean_size": 12.6, "mean_absolute_difference_in_changes_between_members_as_percent_of_their_mean_size": 21.4}}}]}